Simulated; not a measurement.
{"formula": "Ni3RhPt2", "space_group": "P4/mmm", "property": "electric field gradients and quadrupole couplings", "method": {"name": "r²SCAN", "program": "our DFT code", "known_error": "These runs use our DFT code's usual PAW data, as the ground state did."}, "notes": ["The gradients are for atoms at rest. Vzz is the tensor's principal value of largest size. A coupling is the size of eQVzz/h, for the isotope's tabulated quadrupole moment Q (Stone, IAEA, INDC(NDS)-0833, 2021). A site's number counts its element's sites in the structure's order.", "Spin–orbit coupling is left out, which can move the gradients at and beside Pt. In our tests it moved some heavy elements' by next to nothing, and Bi's in Bi₂Se₃ by over half.", "We haven't compared a gradient at Pt with measurement, so the known error doesn't cover it.", "The gradients are those of the magnetic state, whose order, uneven filling of the orbitals or slight distortion can give a site a gradient or an asymmetry that the structure's symmetry forbids. Where it makes a site's atoms differ, the largest is given. An NQR line leaves out the hyperfine field of that order, which would split it.", "The remaining notes are on the crystal's structure and ground state.", "The magnetic orders were compared without spin–orbit coupling, which is strong on Rh, and can change which is lowest.", "r²SCAN can give a metal moments that are too large, or that the real one lacks, and can choose the wrong order."], "caution": "Some of these results are doubtful; see the notes after them.", "values": {"sites": {"Ni1": {"Vzz_1e21_V_per_m2": 4.64, "asymmetry": 0.0, "isotope": "61Ni", "quadrupole_coupling_size_MHz": 18.2, "highest_NQR_line_MHz": 9.09}, "Ni2": {"Vzz_1e21_V_per_m2": -1.94, "asymmetry": 0.0, "isotope": "61Ni", "quadrupole_coupling_size_MHz": 7.6, "highest_NQR_line_MHz": 3.8}, "Rh": {"Vzz_1e21_V_per_m2": null}, "Pt": {"Vzz_1e21_V_per_m2": 7.41, "asymmetry": 0.0, "Vzz_axis": "along c"}}}, "structure": {"cell": {"a": 2.682, "c": 10.769}, "sites": [["Ni", "1a", 0, 0, 0], ["Ni", "2g", 0, 0, 0.3375], ["Rh", "1d", 0.5, 0.5, 0.5], ["Pt", "2h", 0.5, 0.5, 0.1669]], "relaxed_in": "r²SCAN", "starting_structure": "a calculated one from the Alexandria database"}, "ground_state": {"method": "r²SCAN", "program": "our DFT code", "energy_above_hull_meV_per_atom": 21, "magnetic_order": "ferromagnetic"}, "notes_on_the_results": {"notes": ["In 10²¹ V/m², Vzz comes out as −0.16 (asymmetry 0.00) at Rh. That isn't given as a value, since it changes much with the k-points.", "By Löwdin's projections in our DFT code, Pt's d orbitals hold 9.03 electrons, and dxy + dx²−y² − (dxz + dyz)/2 − dz² is −0.09, with z along the axis of Vzz. These counts move charge from anions to cations, so they compare only between sites with like neighbours, and to about 0.03 electron. A positive imbalance makes Vzz more positive, but uneven p orbitals, which aren't counted, often outweigh it.", "The gradient at Pt is what is left of large parts that cancel.", "The gradient at Ni1 and Ni2 is less sure than the known error says. In our repeats of gradients over 0.3 × 10²¹ V/m² that passed our other checks, our DFT code's and VASP's sizes differed by over a quarter at 17 of 48 sites of Ni, against 4% of the sites of most other elements.", "At Ni1 and Ni2, a coarser mesh of k-points may change the gradient by up to a quarter, or by 0.04 × 10²¹ V/m² where it is small."]}, "run_times": {"this_property": ["Our DFT code, r²SCAN single point with electric field gradients (6 atoms, 5,120 k-points, spin-polarised): 30 s on 16 vCPUs (Intel Xeon).", "Our DFT code, r²SCAN single point with electric field gradients on a coarser k-mesh as a check (6 atoms, 2,312 k-points, spin-polarised): 2.1 min on 4 vCPUs (Intel Xeon).", "Our DFT code, r²SCAN single point (6 atoms, 1,176 k-points, spin-polarised): 71 s on 4 vCPUs (AMD EPYC).", "Together these used 21 vCPU-minutes."]}}